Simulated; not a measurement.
{"formula": "Au3InGaSn", "space_group": "P2_1/m", "property": "electric field gradients and quadrupole couplings", "method": {"name": "r²SCAN", "program": "dft", "known_error": "These runs use's own PAW data, which differ from the ground state's."}, "notes": ["The gradients are for atoms at rest. Vzz is the tensor's principal value of largest size. A coupling is the size of eQVzz/h, for the isotope's tabulated quadrupole moment Q (Stone, IAEA, INDC(NDS)-0833, 2021). A site's number counts its element's sites in the structure's order.", "Spin–orbit coupling is left out, which can move the gradients at and beside Au, In and Sn. In our tests it moved some heavy elements' by next to nothing, and Bi's in Bi₂Se₃ by over half."], "caution": "Some of these results are doubtful; see the notes after them.", "values": {"sites": {"Au1": {"Vzz_1e21_V_per_m2": -6.91, "asymmetry": 0.63, "Vzz_axis": "towards a neighbouring Ga", "isotope": "197Au", "quadrupole_coupling_size_MHz": 91.3, "highest_NQR_line_MHz": 48.6}, "Au2": {"Vzz_1e21_V_per_m2": 7.73, "asymmetry": 0.65, "Vzz_axis": "at 55° to its shortest bond (to Ga)", "isotope": "197Au", "quadrupole_coupling_size_MHz": 102, "highest_NQR_line_MHz": 54.6}, "Au3": {"Vzz_1e21_V_per_m2": -4.49, "asymmetry": 0.73, "Vzz_axis": "at 21° to its shortest bond (to In)", "isotope": "197Au", "quadrupole_coupling_size_MHz": 59.4, "highest_NQR_line_MHz": 32.3}, "In": {"Vzz_1e21_V_per_m2": 4.69, "asymmetry": 0.78, "isotope": "115In", "quadrupole_coupling_size_MHz": 87.5, "highest_NQR_line_MHz": 13.8}, "Ga": {"Vzz_1e21_V_per_m2": -3.05, "asymmetry": 0.68, "isotope": "69Ga", "quadrupole_coupling_size_MHz": 12.6, "highest_NQR_line_MHz": 6.79}, "Sn": {"Vzz_1e21_V_per_m2": 0.92, "asymmetry": 0.77}}}, "structure": {"cell": {"a": 7.764, "b": 3.893, "c": 8.128, "beta": 93.91}, "sites": [["Au", "2e", 0.1071, 0.25, 0.2068], ["Au", "2e", 0.3817, 0.25, 0.9279], ["Au", "2e", 0.7465, 0.25, 0.5537], ["In", "2e", 0.4788, 0.25, 0.3004], ["Ga", "2e", 0.8316, 0.25, 1.0023], ["Sn", "2e", 0.1305, 0.25, 0.6611]], "relaxed_in": "r²SCAN", "starting_structure": "a calculated one from the Alexandria database"}, "ground_state": {"method": "r²SCAN", "program": "dft", "energy_above_hull_meV_per_atom": 33, "magnetic_order": "none"}, "notes_on_the_results": {"notes": ["At Au2, a coarser mesh of k-points changes the gradient by 10%.", "At Au3, a coarser mesh of k-points changes the gradient by 14%.", "By Löwdin's projections in the DFT code, Au1's d orbitals hold 9.60 electrons, and dxy + dx²−y² − (dxz + dyz)/2 − dz² is +0.01, with z along the axis of Vzz; Au2's d orbitals hold 9.61 electrons, and dxy + dx²−y² − (dxz + dyz)/2 − dz² is −0.01, with z along the axis of Vzz; Au3's d orbitals hold 9.64 electrons, and dxy + dx²−y² − (dxz + dyz)/2 − dz² is 0.00, with z along the axis of Vzz. These counts move charge from anions to cations, so they compare only between sites with like neighbours, and to about 0.03 electron. A positive imbalance makes Vzz more positive, but uneven p orbitals, which aren't counted, often outweigh it.", "The gradient at Au1, Au2 and Au3 is less sure than the known error says. Those of linear gold(I) were 11 to 38% too small, and those of square-planar gold(III) up to 1.9 mm/s off, most of all where the measured one is near zero.", "At In, Ga and Sn, a coarser mesh of k-points may change the gradient by up to a quarter, or by 0.04 × 10²¹ V/m² where it is small."]}, "run_times": {"this_property": ["r²SCAN single point with electric field gradients (12 atoms, 784 k-points): 21 s on 16 vCPUs (Intel Xeon).", "r²SCAN single point with electric field gradients on a coarser k-mesh as a check (12 atoms, 378 k-points): 57 s on 4 vCPUs (Intel Xeon).", "r²SCAN single point (12 atoms, 378 k-points): 23 s on 16 vCPUs (AMD EPYC).", "Together these used 16 vCPU-minutes."]}}